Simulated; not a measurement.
{"formula": "Cd4ZnS5", "space_group": "R3m", "property": "lattice thermal conductivity", "of": {"temperature_K": 600}, "method": {"name": "the phonons' Boltzmann equation with three-phonon, four-phonon and isotope scattering, and wave-like tunnelling between branches, on forces from r²SCAN", "program": "The DFT code, phono3py 4.13 and FourPhonon 1.3, with our own scripts for the force constants", "known_error": "In our tests near 300 K, some in PBEsol, crystals that were too anharmonic for this method or had imaginary modes came out at 0.3 to 4 times the measured value."}, "notes": ["Cd and Zn are ordered here on sites with like surroundings, over which a real sample may mix them at random. The conductivity is the ordered model's. Scattering by disorder is left out, so the disordered alloy's may be several times lower, above all where it mixes unlike masses.", "An element's sites are numbered in the order in which the structure lists them.", "Wavevectors q are in the reciprocal axes of the conventional cell.", "The remaining notes are on the crystal's structure and ground state.", "The gap in r²SCAN is typically 20 to 30% too narrow, by our tests."], "caution": "Some of these results are doubtful; see the notes after them.", "values": {"conductivity_W_per_m_K": null}, "structure": {"cell": {"a": 4.078, "c": 50.371}, "sites": [["Cd", "3a", 0, 0, 0], ["Cd", "3a", 0, 0, 0.1963], ["Cd", "3a", 0, 0, 0.4019], ["Cd", "3a", 0, 0, 0.5981], ["Zn", "3a", 0, 0, 0.7988], ["S", "3a", 0, 0, 0.0503], ["S", "3a", 0, 0, 0.2465], ["S", "3a", 0, 0, 0.4524], ["S", "3a", 0, 0, 0.6484], ["S", "3a", 0, 0, 0.8449]], "relaxed_in": "r²SCAN", "starting_structure": "a calculated one from the Alexandria database"}, "ground_state": {"method": "r²SCAN", "program": "dft", "energy_above_hull_meV_per_atom": 24, "magnetic_order": "none"}, "notes_on_the_results": {"notes": ["The conductivity isn't settled, since in displacements as large as thermal motion's at 600 K the cubic forces are 32.6% of the harmonic ones, and we trust force constants of the lattice at rest only up to 30%. Its phonons' widths are on average 4.0% of their frequencies. The fitted force constants give no imaginary phonon.", "The solution itself came to 3.00 W/(m K), as a mean over directions. That and the figures below may be far off, and count as no values. In our tests, crystals that were too anharmonic mostly came out at 0.4 to 0.9 times their measured conductivities, but CuI at 4 times. The force constants were fitted to the forces in 142 randomly displaced supercells, with Born charges found by perturbation theory with r²SCAN.", "By direction, the solution came to 3.09 W/(m K) in the plane of a and b, and 2.82 along c.", "The heat capacity is 1.68 MJ/(m³ K). In displacements as large as classical thermal motion's, the cubic forces are 33% of the harmonic ones. The strongest bonds set that figure, which says little of a loosely held atom. Over all the modes, most of which carry little heat, the phonons' widths are on average 4.0% of their frequencies, and would be 2.4% without four-phonon scattering. Four-phonon collisions make 40% of the scattering of those that carry the heat.", "Half of the heat is carried by phonons below 35 cm⁻¹, and nine tenths below 75, in a spectrum that reaches 330 and whose widest gap runs from 165 to 207. Half is carried by free paths of over 46 nm, in modes that hold 0.89% of the heat capacity. Half is carried by phonons that are faster than 2.0 km/s, and half by those that live longer than 22 ps. These medians follow whichever modes still carry the heat, so more scattering can raise them.", "By frequency, in steps of 20 cm⁻¹ from zero, the shares of the heat are 17, 44, 22, 8, 3 and 3%, with 4% above 120. By branch, counted from the lowest at each wavevector, the first 6 carry 22, 22, 12, 6, 10 and 5%, and the other 24 together 24%.", "These are the 8 modes with the largest shares of the heat on this mesh of 867 wavevectors, each with its number of equivalent wavevectors, its frequency, speed and lifetime, and their joint share: branch 1 at q = (1/17, 0, 0), ×6, 10 cm⁻¹, 2.1 km/s, 160 ps, 4.8%; branch 3 at q = (1/17, 0, 0), ×6, 25 cm⁻¹, 4.6 km/s, 31 ps, 4.4%; branch 2 at q = (1/17, 0, 0), ×6, 12 cm⁻¹, 2.1 km/s, 140 ps, 4.2%; branch 5 at q = (0, 0, 1), a wave that triples the cell, ×2, 32 cm⁻¹, 4.7 km/s, 39 ps, 2.9%; branch 5 at q = (1/17, 0, 1), ×6, 36 cm⁻¹, 4.0 km/s, 23 ps, 2.6%; branch 1 at q = (1/17, 1/17, 1), ×12, 22 cm⁻¹, 2.2 km/s, 50 ps, 2.5%; branch 6 at q = (0, 1/17, 1), ×6, 37 cm⁻¹, 4.1 km/s, 21 ps, 2.5%; branch 2 at q = (0, 1/17, 1), ×6, 22 cm⁻¹, 2.6 km/s, 45 ps, 2.1%. The modes nearest Γ also stand for the longer waves that the mesh misses, so their shares, and those of the lowest frequencies, depend on the mesh. The four-phonon rates are sampled at random, so the lifetime and share of a mode that is scattered mostly that way can be far off.", "It would be 87% higher without four-phonon scattering, 1% higher with one isotope of each element, and 1% lower by relaxation times, which treat every collision as resisting the flow. The rise without four-phonon scattering is more than those collisions' share suggests, partly since it rests on modes with little other scattering, which are sampled coarsely. Tunnelling between modes gives 5% of it, or 0.16 W/(m K), which is left out of the shares of the heat above. Our own correction for the longest sound waves, which phono3py's mesh samples poorly, gives 12% of the conductivity. In grains of 100 nm, whose walls scatter every phonon, it is 1.98 W/(m K), or 66% as much. Of the heat in those grains, tunnelling aside, half is carried below 43 cm⁻¹ and nine tenths below 99, and the lowest three branches carry 45%. With the bulk crystal's tunnelling, the conductivity within such a grain is 2.15 W/(m K) along a, 2.15 along b and 1.64 along c. Tunnelling isn't calculated again for the mean values without four-phonon scattering, with one isotope of each element and in grains, but is held at 0.16 W/(m K).", "By the fitted force constants, the lowest optical mode at Γ is 30 cm⁻¹, moving the atoms mostly perpendicular to c, with 68% of its kinetic energy on Cd (38% on Cd1 and 27% on Cd2), 21% on S and 11% on Zn; and the lowest mode of the waves that double the cell, at q = (0, 0, 3/2), is 16 cm⁻¹, moving the atoms mostly perpendicular to c, with 60% of its kinetic energy on Cd (31% on Cd2 and 15% on Cd3), 24% on S and 17% on Zn. Under 40 cm⁻¹ the fit can be off by tens of cm⁻¹, and can hide a weak instability.", "A separate calculation of its harmonic spectrum, by frozen waves, found no imaginary mode at its own wavevectors."]}, "run_times": {"this_property": ["Drawing of randomly displaced supercells: 1 s on 4 vCPUs (Intel Xeon).", "r²SCAN single point, 114 runs: from 16 s (40 atoms, 4 k-points) to 34 s (50 atoms, 4 k-points) on 4 vCPUs (AMD EPYC), summing to 50 min.", "r²SCAN single point, 32 runs: from 10 s (40 atoms, 8 k-points) to 36 s (30 atoms, 32 k-points) on 16 vCPUs, summing to 8.2 min.", "r²SCAN DFPT permittivity and Born charges with their ground state (10 atoms, 100 k-points, further k-points of its own for the field's response): 34 s on 16 vCPUs (AMD EPYC).", "phono3py and FourPhonon, phonon Boltzmann transport with three-phonon scattering and randomly sampled four-phonon processes, after a fit of force constants to given forces (10 atoms, 867 three-phonon q-points): 2.6 min on 16 vCPUs (Intel Xeon).", "Together these used 6.3 vCPU-hours."]}}